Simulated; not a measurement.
{"series": "Ions by the loss of Cl from SbCl2X, in the gas", "what_changes": "the ligand X", "about": "These values are gathered from the members' own records, and the series may have further members that aren't given here. A pair of members is compared in the methods that have both. The methods disagree on it if two put it in opposite orders, each by more than any stated margin, and it's otherwise too close to tell if one is within that margin. Signs are counted likewise. A percentage is null where the mean size is within the margin. Agreement between methods doesn't show that they're right.", "quantities": [{"quantity": "the threshold at 0 K of dissociative attachment, with the electron on what is lost, in eV", "methods_and_checks": ["A threshold is the least energy that an electron has to bring for the parts at rest, with no barrier or resonance calculated, and a negative one means that the step gives out energy. Single points in PySCF, in a triple-zeta basis with diffuse functions (quadruple zeta for CCSD(T)), on ωB97X-D3(BJ) structures, with a shared spin–orbit shift and, unless the value is vertical, zero-point energy. A member may never have been made. Each ion has the lowest form that any start reached. Other isomers weren't searched for, and may lie lower. Thresholds of attachment aren't checked against measurements."], "members": [{"member": "e⁻ + SbHCl2 → SbHCl + Cl⁻ (X = H)", "ωB97M-V": -0.31, "PBE0-D3(BJ)": -0.23, "r²SCAN-D4": -0.27, "B2GP-PLYP-D3(BJ)": -0.26, "CCSD(T)": -0.25}, {"member": "e⁻ + SbEtCl2 → SbEtCl + Cl⁻ (X = Et)", "ωB97M-V": -0.12, "PBE0-D3(BJ)": -0.05, "r²SCAN-D4": -0.09, "B2GP-PLYP-D3(BJ)": -0.07, "CCSD(T)": -0.07}, {"member": "e⁻ + Sb(iPr)Cl2 → Sb(iPr)Cl + Cl⁻ (X = iPr, isopropyl)", "ωB97M-V": -0.12, "PBE0-D3(BJ)": -0.05, "r²SCAN-D4": -0.09, "B2GP-PLYP-D3(BJ)": -0.07, "CCSD(T)": -0.06}, {"member": "e⁻ + Sb(tBu)Cl2 → Sb(tBu)Cl + Cl⁻ (X = tBu, tert-butyl)", "ωB97M-V": -0.09, "PBE0-D3(BJ)": -0.03, "r²SCAN-D4": -0.07, "B2GP-PLYP-D3(BJ)": -0.04, "CCSD(T)": -0.04}, {"member": "e⁻ + Sb(CF3)Cl2 → Sb(CF3)Cl + Cl⁻ (X = CF3, trifluoromethyl)", "ωB97M-V": -0.26, "PBE0-D3(BJ)": -0.18, "r²SCAN-D4": -0.21, "B2GP-PLYP-D3(BJ)": -0.21, "CCSD(T)": -0.2}, {"member": "e⁻ + Sb(vinyl)Cl2 → Sb(vinyl)Cl + Cl⁻ (X = vinyl, vinyl)", "ωB97M-V": -0.24, "PBE0-D3(BJ)": -0.19, "r²SCAN-D4": -0.25, "B2GP-PLYP-D3(BJ)": -0.17, "CCSD(T)": -0.18}, {"member": "e⁻ + SbPhCl2 → SbPhCl + Cl⁻ (X = Ph)", "ωB97M-V": -0.22, "PBE0-D3(BJ)": -0.16, "r²SCAN-D4": -0.21, "B2GP-PLYP-D3(BJ)": -0.13, "CCSD(T)": -0.16}, {"member": "e⁻ + Sb(SiMe3)Cl2 → Sb(SiMe3)Cl + Cl⁻ (X = SiMe3, trimethylsilyl)", "ωB97M-V": -0.24, "PBE0-D3(BJ)": -0.16, "r²SCAN-D4": -0.21, "B2GP-PLYP-D3(BJ)": -0.19, "CCSD(T)": -0.2}, {"member": "e⁻ + SbFCl2 → SbFCl + Cl⁻ (X = F)", "ωB97M-V": -0.12, "PBE0-D3(BJ)": -0.04, "r²SCAN-D4": -0.05, "B2GP-PLYP-D3(BJ)": -0.07, "CCSD(T)": -0.04}, {"member": "e⁻ + SbCl2Br → SbClBr + Cl⁻ (X = Br)", "ωB97M-V": -0.28, "PBE0-D3(BJ)": -0.2, "r²SCAN-D4": -0.23, "B2GP-PLYP-D3(BJ)": -0.23, "CCSD(T)": -0.21}, {"member": "e⁻ + SbCl2I → SbClI + Cl⁻ (X = I)", "ωB97M-V": -0.33, "PBE0-D3(BJ)": -0.25, "r²SCAN-D4": -0.28, "B2GP-PLYP-D3(BJ)": -0.27, "CCSD(T)": -0.27}, {"member": "e⁻ + SbCl2(NCO) → SbCl(NCO) + Cl⁻ (X = NCO, isocyanato)", "ωB97M-V": -0.21, "PBE0-D3(BJ)": -0.14, "r²SCAN-D4": -0.17, "B2GP-PLYP-D3(BJ)": -0.16, "CCSD(T)": -0.13}, {"member": "e⁻ + SbCl2(NHMe) → SbCl(NHMe) + Cl⁻ (X = NHMe, methylamido)", "ωB97M-V": -0.09, "PBE0-D3(BJ)": -0.03, "r²SCAN-D4": -0.06, "B2GP-PLYP-D3(BJ)": -0.04, "CCSD(T)": -0.02}, {"member": "e⁻ + SbCl2(NHtBu) → SbCl(NHtBu) + Cl⁻ (X = NHtBu, tert-butylamido)", "ωB97M-V": -0.09, "PBE0-D3(BJ)": -0.03, "r²SCAN-D4": -0.05, "B2GP-PLYP-D3(BJ)": -0.04, "CCSD(T)": -0.03}, {"member": "e⁻ + SbCl2(NMe2) → SbCl(NMe2) + Cl⁻ (X = NMe2, dimethylamido)", "ωB97M-V": -0.09, "PBE0-D3(BJ)": -0.02, "r²SCAN-D4": -0.05, "B2GP-PLYP-D3(BJ)": -0.04, "CCSD(T)": -0.02}, {"member": "e⁻ + SbCl2(NEtMe) → SbCl(NEtMe) + Cl⁻ (X = NEtMe, ethylmethylamido)", "ωB97M-V": -0.09, "PBE0-D3(BJ)": -0.03, "r²SCAN-D4": -0.06, "B2GP-PLYP-D3(BJ)": -0.04, "CCSD(T)": -0.02}, {"member": "e⁻ + SbCl2(NEt2) → SbCl(NEt2) + Cl⁻ (X = NEt2, diethylamido)", "ωB97M-V": -0.11, "PBE0-D3(BJ)": -0.04, "r²SCAN-D4": -0.08, "B2GP-PLYP-D3(BJ)": -0.04, "CCSD(T)": -0.03}, {"member": "e⁻ + SbCl2(NiPr2) → SbCl(NiPr2) + Cl⁻ (X = NiPr2, diisopropylamido)", "ωB97M-V": -0.07, "PBE0-D3(BJ)": -0.02, "r²SCAN-D4": -0.05, "B2GP-PLYP-D3(BJ)": -0.01}, {"member": "e⁻ + SbCl2(OMe) → SbCl(OMe) + Cl⁻ (X = OMe, methoxo)", "ωB97M-V": -0.03, "PBE0-D3(BJ)": 0.03, "r²SCAN-D4": 0.01, "B2GP-PLYP-D3(BJ)": 0.02, "CCSD(T)": 0.04}, {"member": "e⁻ + SbCl2(OEt) → SbCl(OEt) + Cl⁻ (X = OEt, ethoxo)", "ωB97M-V": -0.04, "PBE0-D3(BJ)": 0.03, "r²SCAN-D4": 0.01, "B2GP-PLYP-D3(BJ)": 0.02, "CCSD(T)": 0.05}, {"member": "e⁻ + SbCl2(OiPr) → SbCl(OiPr) + Cl⁻ (X = OiPr, isopropoxo)", "ωB97M-V": -0.03, "PBE0-D3(BJ)": 0.03, "r²SCAN-D4": 0.01, "B2GP-PLYP-D3(BJ)": 0.02, "CCSD(T)": 0.05}, {"member": "e⁻ + SbCl2(OtBu) → SbCl(OtBu) + Cl⁻ (X = OtBu, tert-butoxo)", "ωB97M-V": -0.09, "PBE0-D3(BJ)": -0.03, "r²SCAN-D4": -0.05, "B2GP-PLYP-D3(BJ)": -0.04, "CCSD(T)": -0.01}, {"member": "e⁻ + SbCl2(OSiMe3) → SbCl(OSiMe3) + Cl⁻ (X = OSiMe3, trimethylsiloxo)", "ωB97M-V": -0.06, "PBE0-D3(BJ)": 0.01, "r²SCAN-D4": -0.02, "B2GP-PLYP-D3(BJ)": -0.01, "CCSD(T)": 0.01}, {"member": "e⁻ + SbCl2(SH) → SbCl(SH) + Cl⁻ (X = SH, sulfanyl)", "ωB97M-V": -0.25, "PBE0-D3(BJ)": -0.18, "r²SCAN-D4": -0.22, "B2GP-PLYP-D3(BJ)": -0.2, "CCSD(T)": -0.19}, {"member": "e⁻ + SbCl2(SMe) → SbCl(SMe) + Cl⁻ (X = SMe, methanethiolato)", "ωB97M-V": -0.2, "PBE0-D3(BJ)": -0.14, "r²SCAN-D4": -0.18, "B2GP-PLYP-D3(BJ)": -0.15, "CCSD(T)": -0.14}], "agreement": {"margin": 0.05, "all methods": {"on_each_member's_sign": {"agree": 10, "disagree": 0, "too_close_to_tell": 15}, "on_each_pair's_order": {"agree": 183, "disagree": 0, "too_close_to_tell": 117}}, "PBE0-D3(BJ) against ωB97M-V": {"on_each_member's_sign": {"agree": 10, "disagree": 0, "too_close_to_tell": 15}, "on_each_pair's_order": {"agree": 187, "disagree": 0, "too_close_to_tell": 113}, "mean_difference": 0.0672, "mean_absolute_difference_as_percent_of_the_mean_size": 44.4, "mean_absolute_difference_in_changes_between_members_as_percent_of_their_mean_size": 9.9}, "r²SCAN-D4 against ωB97M-V": {"on_each_member's_sign": {"agree": 16, "disagree": 0, "too_close_to_tell": 9}, "on_each_pair's_order": {"agree": 187, "disagree": 0, "too_close_to_tell": 113}, "mean_difference": 0.0344, "mean_absolute_difference_as_percent_of_the_mean_size": 23.3, "mean_absolute_difference_in_changes_between_members_as_percent_of_their_mean_size": 15.8}, "B2GP-PLYP-D3(BJ) against ωB97M-V": {"on_each_member's_sign": {"agree": 13, "disagree": 0, "too_close_to_tell": 12}, "on_each_pair's_order": {"agree": 194, "disagree": 0, "too_close_to_tell": 106}, "mean_difference": 0.0544, "mean_absolute_difference_as_percent_of_the_mean_size": 36.0, "mean_absolute_difference_in_changes_between_members_as_percent_of_their_mean_size": 7.2}, "CCSD(T) against ωB97M-V": {"on_each_member's_sign": {"agree": 12, "disagree": 0, "too_close_to_tell": 12}, "on_each_pair's_order": {"agree": 180, "disagree": 0, "too_close_to_tell": 96}, "mean_difference": 0.0662, "mean_absolute_difference_as_percent_of_the_mean_size": 42.9, "mean_absolute_difference_in_changes_between_members_as_percent_of_their_mean_size": 12.3}}}, {"quantity": "the threshold at 0 K of dissociative ionisation, in eV", "methods_and_checks": ["A threshold is the least energy that an electron has to bring for the parts at rest, with no barrier or resonance calculated, and a negative one means that the step gives out energy. Single points in PySCF, in a triple-zeta basis with diffuse functions (quadruple zeta for CCSD(T)), on ωB97X-D3(BJ) structures, with a shared spin–orbit shift and, unless the value is vertical, zero-point energy. A member may never have been made. Each ion has the lowest form that any start reached. Other isomers weren't searched for, and may lie lower. The check that follows covers only the members that are marked as within it. On 16 measured thresholds of dissociative ionisation (of halomethanes, three hydrides and three carbonyls), ωB97M-V is off by a mean of 0.25 eV (2.1%), which passes the limit of 3% that was set beforehand, as do its trends."], "members": [{"member": "e⁻ + SbHCl2 → SbHCl⁺ + Cl + 2 e⁻ (X = H)", "ωB97M-V": 11.74, "PBE0-D3(BJ)": 11.8, "r²SCAN-D4": 11.87, "B2GP-PLYP-D3(BJ)": 11.68, "CCSD(T)": 11.69}, {"member": "e⁻ + SbEtCl2 → SbEtCl⁺ + Cl + 2 e⁻ (X = Et)", "ωB97M-V": 11.27, "PBE0-D3(BJ)": 11.26, "r²SCAN-D4": 11.3, "B2GP-PLYP-D3(BJ)": 11.25, "CCSD(T)": 11.28}, {"member": "e⁻ + Sb(iPr)Cl2 → Sb(iPr)Cl⁺ + Cl + 2 e⁻ (X = iPr, isopropyl)", "ωB97M-V": 11.16, "PBE0-D3(BJ)": 11.13, "r²SCAN-D4": 11.18, "B2GP-PLYP-D3(BJ)": 11.13, "CCSD(T)": 11.18}, {"member": "e⁻ + Sb(tBu)Cl2 → Sb(tBu)Cl⁺ + Cl + 2 e⁻ (X = tBu, tert-butyl)", "ωB97M-V": 11.11, "PBE0-D3(BJ)": 11.07, "r²SCAN-D4": 11.11, "B2GP-PLYP-D3(BJ)": 11.08, "CCSD(T)": 11.13}, {"member": "e⁻ + Sb(CF3)Cl2 → Sb(CF3)Cl⁺ + Cl + 2 e⁻ (X = CF3, trifluoromethyl)", "ωB97M-V": 12.08, "PBE0-D3(BJ)": 12.06, "r²SCAN-D4": 12.12, "B2GP-PLYP-D3(BJ)": 12.02, "CCSD(T)": 12.05}, {"member": "e⁻ + Sb(vinyl)Cl2 → Sb(vinyl)Cl⁺ + Cl + 2 e⁻ (X = vinyl, vinyl)", "ωB97M-V": 11.13, "PBE0-D3(BJ)": 11.11, "r²SCAN-D4": 11.16, "B2GP-PLYP-D3(BJ)": 11.04, "CCSD(T)": 11.12}, {"member": "e⁻ + SbPhCl2 → SbPhCl⁺ + Cl + 2 e⁻ (X = Ph)", "ωB97M-V": 10.81, "PBE0-D3(BJ)": 10.73, "r²SCAN-D4": 10.74, "B2GP-PLYP-D3(BJ)": 10.67, "CCSD(T)": 10.77}, {"member": "e⁻ + Sb(SiMe3)Cl2 → Sb(SiMe3)Cl⁺ (rearranged) + Cl + 2 e⁻ (X = SiMe3, trimethylsilyl)", "note": "Sb(SiMe3)Cl⁺ has 1 stretched or broken Sb–Si bond (3.78 Å) and 1 new Si–Cl contact at a bonding distance (2.26 Å). So this value isn't comparable with an intact ion's.", "ωB97M-V": 10.58, "PBE0-D3(BJ)": 10.68, "r²SCAN-D4": 10.67, "B2GP-PLYP-D3(BJ)": 10.58, "CCSD(T)": 10.6}, {"member": "e⁻ + SbFCl2 → SbFCl⁺ + Cl + 2 e⁻ (X = F)", "ωB97M-V": 11.93, "PBE0-D3(BJ)": 11.97, "r²SCAN-D4": 12.01, "B2GP-PLYP-D3(BJ)": 11.87, "CCSD(T)": 11.89}, {"member": "e⁻ + SbCl2Br → SbClBr⁺ + Cl + 2 e⁻ (X = Br)", "ωB97M-V": 11.54, "PBE0-D3(BJ)": 11.53, "r²SCAN-D4": 11.56, "B2GP-PLYP-D3(BJ)": 11.44, "CCSD(T)": 11.49}, {"member": "e⁻ + SbCl2I → SbClI⁺ + Cl + 2 e⁻ (X = I)", "ωB97M-V": 11.35, "PBE0-D3(BJ)": 11.31, "r²SCAN-D4": 11.33, "B2GP-PLYP-D3(BJ)": 11.21, "CCSD(T)": 11.25}, {"member": "e⁻ + SbCl2(NCO) → SbCl(NCO)⁺ + Cl + 2 e⁻ (X = NCO, isocyanato)", "ωB97M-V": 11.53, "PBE0-D3(BJ)": 11.52, "r²SCAN-D4": 11.55, "B2GP-PLYP-D3(BJ)": 11.45, "CCSD(T)": 11.5}, {"member": "e⁻ + SbCl2(NHMe) → SbCl(NHMe)⁺ + Cl + 2 e⁻ (X = NHMe, methylamido)", "ωB97M-V": 10.55, "PBE0-D3(BJ)": 10.51, "r²SCAN-D4": 10.5, "B2GP-PLYP-D3(BJ)": 10.4, "CCSD(T)": 10.46}, {"member": "e⁻ + SbCl2(NHtBu) → SbCl(NHtBu)⁺ + Cl + 2 e⁻ (X = NHtBu, tert-butylamido)", "ωB97M-V": 10.3, "PBE0-D3(BJ)": 10.24, "r²SCAN-D4": 10.23, "B2GP-PLYP-D3(BJ)": 10.14, "CCSD(T)": 10.21}, {"member": "e⁻ + SbCl2(NMe2) → SbCl(NMe2)⁺ + Cl + 2 e⁻ (X = NMe2, dimethylamido)", "ωB97M-V": 10.36, "PBE0-D3(BJ)": 10.3, "r²SCAN-D4": 10.27, "B2GP-PLYP-D3(BJ)": 10.17, "CCSD(T)": 10.23}, {"member": "e⁻ + SbCl2(NEtMe) → SbCl(NEtMe)⁺ + Cl + 2 e⁻ (X = NEtMe, ethylmethylamido)", "ωB97M-V": 10.25, "PBE0-D3(BJ)": 10.17, "r²SCAN-D4": 10.14, "B2GP-PLYP-D3(BJ)": 10.07, "CCSD(T)": 10.13}, {"member": "e⁻ + SbCl2(NEt2) → SbCl(NEt2)⁺ + Cl + 2 e⁻ (X = NEt2, diethylamido)", "ωB97M-V": 10.18, "PBE0-D3(BJ)": 10.1, "r²SCAN-D4": 10.06, "B2GP-PLYP-D3(BJ)": 9.99, "CCSD(T)": 10.06}, {"member": "e⁻ + SbCl2(NiPr2) → SbCl(NiPr2)⁺ + Cl + 2 e⁻ (X = NiPr2, diisopropylamido)", "ωB97M-V": 10.17, "PBE0-D3(BJ)": 10.09, "r²SCAN-D4": 10.06, "B2GP-PLYP-D3(BJ)": 9.95}, {"member": "e⁻ + SbCl2(OMe) → SbCl(OMe)⁺ + Cl + 2 e⁻ (X = OMe, methoxo)", "ωB97M-V": 11.17, "PBE0-D3(BJ)": 11.16, "r²SCAN-D4": 11.17, "B2GP-PLYP-D3(BJ)": 11.05, "CCSD(T)": 11.12}, {"member": "e⁻ + SbCl2(OEt) → SbCl(OEt)⁺ + Cl + 2 e⁻ (X = OEt, ethoxo)", "ωB97M-V": 11.08, "PBE0-D3(BJ)": 11.07, "r²SCAN-D4": 11.07, "B2GP-PLYP-D3(BJ)": 10.96, "CCSD(T)": 11.03}, {"member": "e⁻ + SbCl2(OiPr) → SbCl(OiPr)⁺ + Cl + 2 e⁻ (X = OiPr, isopropoxo)", "ωB97M-V": 11.01, "PBE0-D3(BJ)": 10.99, "r²SCAN-D4": 10.98, "B2GP-PLYP-D3(BJ)": 10.88, "CCSD(T)": 10.96}, {"member": "e⁻ + SbCl2(OtBu) → SbCl(OtBu)⁺ + Cl + 2 e⁻ (X = OtBu, tert-butoxo)", "ωB97M-V": 10.88, "PBE0-D3(BJ)": 10.86, "r²SCAN-D4": 10.85, "B2GP-PLYP-D3(BJ)": 10.74, "CCSD(T)": 10.83}, {"member": "e⁻ + SbCl2(OSiMe3) → SbCl(OSiMe3)⁺ + Cl + 2 e⁻ (X = OSiMe3, trimethylsiloxo)", "ωB97M-V": 10.97, "PBE0-D3(BJ)": 10.94, "r²SCAN-D4": 10.96, "B2GP-PLYP-D3(BJ)": 10.87, "CCSD(T)": 10.94}, {"member": "e⁻ + SbCl2(SH) → SbCl(SH)⁺ + Cl + 2 e⁻ (X = SH, sulfanyl)", "ωB97M-V": 11.13, "PBE0-D3(BJ)": 11.12, "r²SCAN-D4": 11.13, "B2GP-PLYP-D3(BJ)": 11.02, "CCSD(T)": 11.07}, {"member": "e⁻ + SbCl2(SMe) → SbCl(SMe)⁺ + Cl + 2 e⁻ (X = SMe, methanethiolato)", "ωB97M-V": 10.88, "PBE0-D3(BJ)": 10.84, "r²SCAN-D4": 10.83, "B2GP-PLYP-D3(BJ)": 10.75, "CCSD(T)": 10.81}], "agreement": {"margin": 0.05, "all methods": {"on_each_member's_sign": {"agree": 25, "disagree": 0}, "on_each_pair's_order": {"agree": 277, "disagree": 0, "too_close_to_tell": 23}}, "PBE0-D3(BJ) against ωB97M-V": {"on_each_member's_sign": {"agree": 25, "disagree": 0}, "on_each_pair's_order": {"agree": 280, "disagree": 0, "too_close_to_tell": 20}, "mean_difference": -0.024, "mean_absolute_difference_as_percent_of_the_mean_size": 0.4, "mean_absolute_difference_in_changes_between_members_as_percent_of_their_mean_size": 7.5}, "r²SCAN-D4 against ωB97M-V": {"on_each_member's_sign": {"agree": 25, "disagree": 0}, "on_each_pair's_order": {"agree": 280, "disagree": 0, "too_close_to_tell": 20}, "mean_difference": -0.0124, "mean_absolute_difference_as_percent_of_the_mean_size": 0.4, "mean_absolute_difference_in_changes_between_members_as_percent_of_their_mean_size": 11.9}, "B2GP-PLYP-D3(BJ) against ωB97M-V": {"on_each_member's_sign": {"agree": 25, "disagree": 0}, "on_each_pair's_order": {"agree": 279, "disagree": 0, "too_close_to_tell": 21}, "mean_difference": -0.11, "mean_absolute_difference_as_percent_of_the_mean_size": 1.0, "mean_absolute_difference_in_changes_between_members_as_percent_of_their_mean_size": 11.0}, "CCSD(T) against ωB97M-V": {"on_each_member's_sign": {"agree": 24, "disagree": 0}, "on_each_pair's_order": {"agree": 255, "disagree": 0, "too_close_to_tell": 21}, "mean_difference": -0.0496, "mean_absolute_difference_as_percent_of_the_mean_size": 0.5, "mean_absolute_difference_in_changes_between_members_as_percent_of_their_mean_size": 8.5}}}, {"quantity": "the threshold at 0 K of dissociative attachment, with the electron on what remains, in eV", "methods_and_checks": ["A threshold is the least energy that an electron has to bring for the parts at rest, with no barrier or resonance calculated, and a negative one means that the step gives out energy. Single points in PySCF, in a triple-zeta basis with diffuse functions (quadruple zeta for CCSD(T)), on ωB97X-D3(BJ) structures, with a shared spin–orbit shift and, unless the value is vertical, zero-point energy. A member may never have been made. Each ion has the lowest form that any start reached. Other isomers weren't searched for, and may lie lower. Thresholds of attachment aren't checked against measurements."], "members": [{"member": "e⁻ + SbHCl2 → SbHCl⁻ + Cl (X = H)", "ωB97M-V": 1.63, "PBE0-D3(BJ)": 1.71, "r²SCAN-D4": 1.76, "B2GP-PLYP-D3(BJ)": 1.67, "CCSD(T)": 1.62}, {"member": "e⁻ + SbEtCl2 → SbEtCl⁻ + Cl (X = Et)", "ωB97M-V": 2.02, "PBE0-D3(BJ)": 2.11, "r²SCAN-D4": 2.15, "B2GP-PLYP-D3(BJ)": 2.05, "CCSD(T)": 1.98}, {"member": "e⁻ + Sb(iPr)Cl2 → Sb(iPr)Cl⁻ + Cl (X = iPr, isopropyl)", "ωB97M-V": 2.0, "PBE0-D3(BJ)": 2.09, "r²SCAN-D4": 2.13, "B2GP-PLYP-D3(BJ)": 2.03, "CCSD(T)": 1.96}, {"member": "e⁻ + Sb(tBu)Cl2 → Sb(tBu)Cl⁻ + Cl (X = tBu, tert-butyl)", "ωB97M-V": 1.99, "PBE0-D3(BJ)": 2.08, "r²SCAN-D4": 2.11, "B2GP-PLYP-D3(BJ)": 2.02, "CCSD(T)": 1.93}, {"member": "e⁻ + Sb(CF3)Cl2 → Sb(CF3)Cl⁻ + Cl (X = CF3, trifluoromethyl)", "ωB97M-V": 1.15, "PBE0-D3(BJ)": 1.28, "r²SCAN-D4": 1.33, "B2GP-PLYP-D3(BJ)": 1.18, "CCSD(T)": 1.14}, {"member": "e⁻ + Sb(vinyl)Cl2 → Sb(vinyl)Cl⁻ + Cl (X = vinyl, vinyl)", "ωB97M-V": 1.75, "PBE0-D3(BJ)": 1.77, "r²SCAN-D4": 1.77, "B2GP-PLYP-D3(BJ)": 1.75, "CCSD(T)": 1.71}, {"member": "e⁻ + SbPhCl2 → SbPhCl⁻ + Cl (X = Ph)", "ωB97M-V": 1.69, "PBE0-D3(BJ)": 1.71, "r²SCAN-D4": 1.7, "B2GP-PLYP-D3(BJ)": 1.69, "CCSD(T)": 1.63}, {"member": "e⁻ + Sb(SiMe3)Cl2 → Sb(SiMe3)Cl⁻ + Cl (X = SiMe3, trimethylsilyl)", "ωB97M-V": 1.57, "PBE0-D3(BJ)": 1.66, "r²SCAN-D4": 1.68, "B2GP-PLYP-D3(BJ)": 1.59, "CCSD(T)": 1.49}, {"member": "e⁻ + SbFCl2 → SbFCl⁻ + Cl (X = F)", "note": "The methods disagree on the spin of SbFCl⁻: the triplet is lower in r²SCAN-D4, by up to 0.03 eV. The relaxed SbFCl⁻ is taken as the singlet in every method.", "ωB97M-V": 1.81, "PBE0-D3(BJ)": 1.9, "r²SCAN-D4": 2.01, "B2GP-PLYP-D3(BJ)": 1.85, "CCSD(T)": 1.83}, {"member": "e⁻ + SbCl2Br → SbClBr⁻ + Cl (X = Br)", "note": "The methods disagree on the spin of SbClBr⁻: the singlet is lower in ωB97M-V, by up to 0.05 eV. The relaxed SbClBr⁻ is taken as the triplet in every method.", "ωB97M-V": 1.42, "PBE0-D3(BJ)": 1.42, "r²SCAN-D4": 1.43, "B2GP-PLYP-D3(BJ)": 1.39, "CCSD(T)": 1.4}, {"member": "e⁻ + SbCl2I → SbClI⁻ + Cl (X = I)", "note": "The methods disagree on the spin of SbClI⁻: the singlet is lower in ωB97M-V, by up to 0.05 eV. The relaxed SbClI⁻ is taken as the triplet in every method.", "ωB97M-V": 1.27, "PBE0-D3(BJ)": 1.27, "r²SCAN-D4": 1.27, "B2GP-PLYP-D3(BJ)": 1.27, "CCSD(T)": 1.27}, {"member": "e⁻ + SbCl2(NCO) → SbCl(NCO)⁻ + Cl (X = NCO, isocyanato)", "ωB97M-V": 1.4, "PBE0-D3(BJ)": 1.49, "r²SCAN-D4": 1.59, "B2GP-PLYP-D3(BJ)": 1.42, "CCSD(T)": 1.38}, {"member": "e⁻ + SbCl2(NHMe) → SbCl(NHMe)⁻ + Cl (X = NHMe, methylamido)", "ωB97M-V": 1.96, "PBE0-D3(BJ)": 2.05, "r²SCAN-D4": 2.11, "B2GP-PLYP-D3(BJ)": 2.0, "CCSD(T)": 1.95}, {"member": "e⁻ + SbCl2(NHtBu) → SbCl(NHtBu)⁻ + Cl (X = NHtBu, tert-butylamido)", "ωB97M-V": 1.94, "PBE0-D3(BJ)": 2.04, "r²SCAN-D4": 2.09, "B2GP-PLYP-D3(BJ)": 1.98, "CCSD(T)": 1.91}, {"member": "e⁻ + SbCl2(NMe2) → SbCl(NMe2)⁻ + Cl (X = NMe2, dimethylamido)", "ωB97M-V": 1.92, "PBE0-D3(BJ)": 2.02, "r²SCAN-D4": 2.08, "B2GP-PLYP-D3(BJ)": 1.97, "CCSD(T)": 1.91}, {"member": "e⁻ + SbCl2(NEtMe) → SbCl(NEtMe)⁻ + Cl (X = NEtMe, ethylmethylamido)", "ωB97M-V": 1.92, "PBE0-D3(BJ)": 2.02, "r²SCAN-D4": 2.08, "B2GP-PLYP-D3(BJ)": 1.97, "CCSD(T)": 1.91}, {"member": "e⁻ + SbCl2(NEt2) → SbCl(NEt2)⁻ + Cl (X = NEt2, diethylamido)", "ωB97M-V": 1.92, "PBE0-D3(BJ)": 2.02, "r²SCAN-D4": 2.07, "B2GP-PLYP-D3(BJ)": 1.98, "CCSD(T)": 1.91}, {"member": "e⁻ + SbCl2(NiPr2) → SbCl(NiPr2)⁻ + Cl (X = NiPr2, diisopropylamido)", "ωB97M-V": 1.91, "PBE0-D3(BJ)": 1.99, "r²SCAN-D4": 2.04, "B2GP-PLYP-D3(BJ)": 1.96}, {"member": "e⁻ + SbCl2(OMe) → SbCl(OMe)⁻ + Cl (X = OMe, methoxo)", "ωB97M-V": 2.02, "PBE0-D3(BJ)": 2.1, "r²SCAN-D4": 2.17, "B2GP-PLYP-D3(BJ)": 2.06, "CCSD(T)": 2.02}, {"member": "e⁻ + SbCl2(OEt) → SbCl(OEt)⁻ + Cl (X = OEt, ethoxo)", "ωB97M-V": 2.01, "PBE0-D3(BJ)": 2.09, "r²SCAN-D4": 2.17, "B2GP-PLYP-D3(BJ)": 2.07, "CCSD(T)": 2.01}, {"member": "e⁻ + SbCl2(OiPr) → SbCl(OiPr)⁻ + Cl (X = OiPr, isopropoxo)", "ωB97M-V": 2.0, "PBE0-D3(BJ)": 2.08, "r²SCAN-D4": 2.16, "B2GP-PLYP-D3(BJ)": 2.05, "CCSD(T)": 2.0}, {"member": "e⁻ + SbCl2(OtBu) → SbCl(OtBu)⁻ + Cl (X = OtBu, tert-butoxo)", "ωB97M-V": 1.94, "PBE0-D3(BJ)": 2.03, "r²SCAN-D4": 2.09, "B2GP-PLYP-D3(BJ)": 2.0, "CCSD(T)": 1.94}, {"member": "e⁻ + SbCl2(OSiMe3) → SbCl(OSiMe3)⁻ + Cl (X = OSiMe3, trimethylsiloxo)", "ωB97M-V": 1.96, "PBE0-D3(BJ)": 2.07, "r²SCAN-D4": 2.12, "B2GP-PLYP-D3(BJ)": 2.01, "CCSD(T)": 1.95}, {"member": "e⁻ + SbCl2(SH) → SbCl(SH)⁻ + Cl (X = SH, sulfanyl)", "ωB97M-V": 1.43, "PBE0-D3(BJ)": 1.51, "r²SCAN-D4": 1.57, "B2GP-PLYP-D3(BJ)": 1.46, "CCSD(T)": 1.41}, {"member": "e⁻ + SbCl2(SMe) → SbCl(SMe)⁻ + Cl (X = SMe, methanethiolato)", "ωB97M-V": 1.51, "PBE0-D3(BJ)": 1.58, "r²SCAN-D4": 1.62, "B2GP-PLYP-D3(BJ)": 1.53, "CCSD(T)": 1.48}], "agreement": {"margin": 0.05, "all methods": {"on_each_member's_sign": {"agree": 25, "disagree": 0}, "on_each_pair's_order": {"agree": 219, "disagree": 2, "too_close_to_tell": 79}}, "PBE0-D3(BJ) against ωB97M-V": {"on_each_member's_sign": {"agree": 25, "disagree": 0}, "on_each_pair's_order": {"agree": 233, "disagree": 0, "too_close_to_tell": 67}, "mean_difference": 0.078, "mean_absolute_difference_as_percent_of_the_mean_size": 4.4, "mean_absolute_difference_in_changes_between_members_as_percent_of_their_mean_size": 11.1}, "r²SCAN-D4 against ωB97M-V": {"on_each_member's_sign": {"agree": 25, "disagree": 0}, "on_each_pair's_order": {"agree": 227, "disagree": 2, "too_close_to_tell": 71}, "mean_difference": 0.126, "mean_absolute_difference_as_percent_of_the_mean_size": 7.2, "mean_absolute_difference_in_changes_between_members_as_percent_of_their_mean_size": 19.8}, "B2GP-PLYP-D3(BJ) against ωB97M-V": {"on_each_member's_sign": {"agree": 25, "disagree": 0}, "on_each_pair's_order": {"agree": 232, "disagree": 0, "too_close_to_tell": 68}, "mean_difference": 0.0324, "mean_absolute_difference_as_percent_of_the_mean_size": 2.0, "mean_absolute_difference_in_changes_between_members_as_percent_of_their_mean_size": 8.3}, "CCSD(T) against ωB97M-V": {"on_each_member's_sign": {"agree": 24, "disagree": 0}, "on_each_pair's_order": {"agree": 214, "disagree": 0, "too_close_to_tell": 62}, "mean_difference": -0.0204, "mean_absolute_difference_as_percent_of_the_mean_size": 1.3, "mean_absolute_difference_in_changes_between_members_as_percent_of_their_mean_size": 8.6}}}]}